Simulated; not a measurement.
{"formula": "Ba2Zn3As2O2", "space_group": "I4/mmm", "property": "Seebeck coefficient against doping and temperature", "of": {"carriers": "holes"}, "method": {"name": "Boltzmann equation at a constant relaxation time, on HSE06's bands with spin–orbit coupling, as our own script fitted them to its levels and r²SCAN's", "program": "The DFT code and BoltzTraP2 26.3.1", "known_error": "In our tests on 16 doped crystals with gaps under 1 eV in r²SCAN, it missed 66 measured coefficients by 20 μV/K in the median, and nine in ten by under 70. Our checks add no k-points between the lines that a note describes, so a value can occasionally be off by several times what they show, above all where many bands cross near an edge, as in a supercell."}, "notes": ["Each mass is that of one parabolic band with as many holes and the same conductivity or Seebeck coefficient. Those are of the holes alone, and count the undoped crystal's own among them.", "While one sign of carrier conducts, the coefficient depends on how the relaxation time changes with energy, and not on its length. The second set of values has scattering in proportion to the density of states, which in doped crystals missed measurements by more, nearly always falling short, and sometimes had the wrong sign.", "Doping only moves the Fermi level in the static crystal's bands, which is crude at 10²¹ per cm³. Phonon drag and polarons are left out, and whether the crystal can be so doped or so heated isn't calculated.", "The remaining notes are on the crystal's structure and ground state.", "The gap of an oxide of Zn, Cd, In or tetravalent Sn in r²SCAN is often half the real one."], "caution": "Some of these results are doubtful; see the notes after them.", "structure": {"cell": {"a": 4.168, "c": 19.912}, "sites": [["Ba", "4e", 0, 0, 0.4113], ["Zn", "2a", 0, 0, 0], ["Zn", "4d", 0, 0.5, 0.25], ["As", "4e", 0, 0, 0.1752], ["O", "4c", 0, 0.5, 0]], "relaxed_in": "r²SCAN", "starting_structure": "a calculated one from the Materials Project"}, "values": {"net_doping_per_cm3": [1e+18, 1e+19, 1e+20, 1e+21], "seebeck_coefficient_microvolt_per_K": {"300 K": [421, 236, 106, 41], "600 K": [556, 362, 191, 73], "900 K": [586, 436, 250, 98]}, "seebeck_coefficient_with_scattering_by_density_of_states_microvolt_per_K": {"300 K": [338, 152, 41, 31], "600 K": [455, 262, 105, 54], "900 K": [414, 338, 165, 72]}, "seebeck_coefficient_by_axis_microvolt_per_K": {"a": {"300 K": [423, 238, 108, 41], "600 K": [559, 364, 193, 73], "900 K": [591, 438, 252, 99]}, "c": {"300 K": [389, 199, 53, null], "600 K": [487, 291, 117, null], "900 K": [393, 349, 165, null]}}, "conductivity_over_relaxation_time_1e18_per_ohm_m_s": {"300 K": [0.064, 0.6, 4.7, 38], "600 K": [0.049, 0.48, 4.4, 38], "900 K": [0.045, 0.43, 4.1, 37]}, "conductivity_over_relaxation_time_by_axis_1e18_per_ohm_m_s": {"a": {"300 K": [0.091, 0.87, 6.9, 57], "600 K": [0.071, 0.7, 6.4, 56], "900 K": [0.066, 0.63, 6.1, 56]}, "c": {"300 K": [0.0091, 0.082, 0.4, null], "600 K": [0.0046, 0.044, 0.3, null], "900 K": [0.0032, 0.028, 0.22, null]}}, "undoped_seebeck_coefficient_microvolt_per_K": {"600 K": -355, "900 K": -261}, "undoped_seebeck_coefficient_with_scattering_by_density_of_states_microvolt_per_K": {"600 K": -644, "900 K": -480}, "undoped_seebeck_coefficient_by_axis_microvolt_per_K": {"a": {"600 K": -333, "900 K": -238}, "c": {"600 K": -686, "900 K": -587}}, "undoped_conductivity_over_relaxation_time_1e18_per_ohm_m_s": {"600 K": 0.00039, "900 K": 0.017}, "undoped_conductivity_over_relaxation_time_by_axis_1e18_per_ohm_m_s": {"a": {"600 K": 0.00055, "900 K": 0.024}, "c": {"600 K": 7.1e-05, "900 K": 0.0033}}, "undoped_carriers_of_each_sign_per_cm3": {"600 K": 2400000000000000.0, "900 K": 1.1e+17}, "fermi_level_below_the_valence_band_top_eV": {"300 K": [-0.06, 0.01, 0.1, 0.34], "600 K": [-0.19, -0.07, 0.07, 0.34], "900 K": [-0.35, -0.17, 0.02, 0.33]}, "conductivity_mass_in_electron_masses": {"300 K": [0.44, 0.47, 0.6, 0.74], "600 K": [0.57, 0.58, 0.65, 0.74], "900 K": [0.65, 0.65, 0.68, 0.75]}, "seebeck_mass_in_electron_masses": {"300 K": [0.57, 0.6, 0.83, 1.4], "600 K": [0.81, 0.83, 0.96, 1.3], "900 K": [0.98, 0.99, 1.1, 1.2]}, "highest_power_factor_over_relaxation_time_1e10_W_per_m_K2_s": {"300 K": 6.8, "600 K": 22, "900 K": 39}, "doping_at_that_power_factor_per_cm3": {"300 K": 7e+20, "600 K": 6e+20, "900 K": 6e+20}, "seebeck_coefficient_at_that_power_factor_microvolt_per_K": {"300 K": 50, "600 K": 97, "900 K": 130}, "with_a_coefficient_of_at_least_100_microvolt_per_K": {"highest_power_factor_over_relaxation_time_1e10_W_per_m_K2_s": {"300 K": 5.4, "600 K": 22}, "doping_at_that_power_factor_per_cm3": {"300 K": 1e+20, "600 K": 6e+20}, "seebeck_coefficient_at_that_power_factor_microvolt_per_K": {"300 K": 100, "600 K": 101}}, "gap_of_these_bands_eV": 0.96}, "ground_state": {"method": "r²SCAN", "program": "dft", "energy_above_hull_meV_per_atom": 6, "magnetic_order": "none"}, "notes_on_the_results": {"notes": ["The bands are r²SCAN's, corrected by a fit to HSE06's own levels at 40 k-points. Near the edges the fit misses a point that is left out of it by about 3 meV, on average.", "The bands have a gap of 0.96 eV, against a gap of 0.55 eV in r²SCAN with spin–orbit coupling. HSE06 was made self-consistent on a thin k-mesh, which can widen a narrow gap by about 0.05 eV.", "Within 0.3 eV of their top, the valence bands have maxima at Γ (one valley) and at Γ (one valley, 0.21 eV lower).", "The sums count the calculated bands' states within 1.2 eV of the band edges, with BoltzTraP2's limit on the Fermi function's argument (fd._FD_XMAX) set to 60. For the second set, our script finds the mean squared velocity at each energy in bins of 0.005 meV, on up to eight randomly shifted k-meshes.", "BoltzTraP2 interpolated the bands from 227 k-points that symmetry leaves distinct, and misses further points near the edges by about 1 meV. The crystal's lattice planes lie up to 10.0 Å apart, so each k-point near a band edge was put on a line of 12 across the zone, at right angles to those planes. As a check, the sums were repeated with lines of half as many, and with a Fourier series that is smoother from one line to the next, each time with other random shifts. That changes the given tables of Seebeck coefficients and conductivities by 4% or less, with a coefficient's size taken as at least 86 μV/K and at most 500. The values along an axis are null wherever it conducts under 2% as well as the best, since the fit's errors of a few meV can exceed the bands' own dispersion along it.", "The undoped crystal's own electrons and holes change the coefficient by 10 μV/K or more up to 10¹⁸ per cm³ at 900 K, and the second set's often at heavier doping and lower temperature too. Those values hang on the gap, and on giving electrons and holes the same relaxation time.", "The undoped values hang on the gap, and the coefficient above all on the assumption that electrons and holes have the same relaxation time. At 600 K they hold only for a perfect crystal, since a real one's defects can outnumber so few carriers. At 300 K so few carriers cross the gap that they aren't given.", "The values without an axis are for grains of all orientations side by side. It can conduct under 5% as well along c as it does at best, so the coefficient there is of little use, and a few carriers of the other sign can set it.", "The highest power factor is sought among the dopings of 10¹⁷ to 10²¹ per cm³ that give the coefficient the carriers' own sign, and leave the Fermi level within 0.5 eV of the gap. At 300 and 600 K its coefficient is under 100 μV/K in size, so the carriers' own conduction of heat would leave a poor thermoelectric."]}, "run_times": {"this_property": ["r²SCAN+SOC single point with band energies, 6 runs (9 atoms, 100 k-points): from 9 s (bands at 14 k-points) to 33 s (bands at 80 k-points) on 16 vCPUs, summing to 96 s.", "r²SCAN+SOC single point with band energies, 2 runs (9 atoms, 100 k-points): 11 s (bands at 8 k-points) and 17 s (bands at 6 k-points) on 4 vCPUs (AMD EPYC).", "Gaussian-process model of a hybrid's correction to the bands, 3 runs: 1 s each on 4 vCPUs (Intel Xeon), summing to 3 s.", "HSE06+SOC single point with band energies, 2 runs (9 atoms, 25 k-points, light settings): 84 s (bands at 19 k-points) and 91 s (bands at 15 k-points) on 16 vCPUs (AMD EPYC).", "BoltzTraP2, band interpolation and Boltzmann transport, 3 runs (9 atoms, 5 bands): from 10 s to 16 s (both of those: 227 irreducible k-points) on 4 vCPUs (AMD EPYC), summing to 41 s.", "BoltzTraP2, band interpolation and search for valleys (9 atoms, 5 bands, 153 irreducible k-points): 10 s on 4 vCPUs (AMD EPYC).", "Together these used 78 vCPU-minutes."]}}